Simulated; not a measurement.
{"material": "amorphous Si₄₀B₃₉Al₂₁ oxynitride with 19% N", "family": "silicate glasses and oxynitrides", "design": {"base": "Si", "second": "B", "second_percent": 39, "third": "Al", "third_percent": 21, "fourth": null, "fourth_percent": 0, "nitrogen": 19}, "nominal_atomic_percent": {"Al": 8.23, "B": 15.28, "N": 11.56, "O": 49.27, "Si": 15.67}, "method": "One cell of this glass, which learned potentials quenched from the melt and DFT then relaxed. One cell's values scatter about the glass's. Springs kept the hot anions from pairing. So fast a quench leaves more disorder than a real glass has, and the composition may really crystallise or unmix. VASP then calculated the cells in r²SCAN+rVV10 at one k-point, without spin. A cell counts as relaxed if no force is over 0.15 eV/Å. A learned potential proposes how the ions follow a strain or a field, and directions in which it slides are pinned. That can leave one cell's modulus a fifth too high. The moduli are Voigt's averages, an upper bound. Neighbours are counted within 1.32 times the cation's usual distance to its three nearest anions, and their means are over the cations. The mean bond length averages each kind of bond's median. The formation energy is from the elements' crystals and molecules, whose runs had their own cutoff and k-meshes, with no correction. The electrons' responses are plain r²SCAN's. The spectrum is of independent electrons on a finer mesh, with the empty bands raised by HSE06's shift. Tauc's line is fitted where α is 30,000 to 200,000 per cm, and no gap is given where it ends well below the cells' lowest transitions. The index is at 633 nm, from ε∞ in a finite field, with that spectrum's dispersion.", "check_against_measurements": {"summary": "Against measurements on dense films and bulk glasses of oxides and oxynitrides, this method's mean error, and its root-mean-square error in a change, were: density 1% low and 5% (45 cases); Young's modulus 18% low and 21% (29 cases); index 1% high and 3% (34 cases); dielectric constant κ 3% low and 37% (76 cases); Tauc gap 13% low and 23% (31 cases, and 1 with no value). Over amorphous materials of all sorts, they were 1% high and 2% for 50 bond lengths, and 1% high and 13% for 53 coordination numbers. No formation energy or thermal conductivity was compared.", "properties": {"density": {"bar": "met", "least_change_taken_as_resolved": "12%"}, "Young's modulus": {"bar": "missed, with an error in a change of 21% (23% among films), against a bar of 11% and 64% for predicting no change", "least_change_taken_as_resolved": "26%"}, "refractive index": {"bar": "missed, with an error in a change of 4.1% among films, against a bar of 3.5% and 19% for predicting no change", "least_change_taken_as_resolved": "7%"}, "dielectric constant κ": {"bar": "missed, with an error in a change of 37% (45% among films), against a bar of 15% and 90% for predicting no change", "least_change_taken_as_resolved": "57%"}, "Tauc gap": {"bar": "missed, with an error in a change of 23%, against a bar of 9% and 39% for predicting no change", "least_change_taken_as_resolved": "26%"}, "mean bond length": {"bar": "missed, with an error in a change of 2.7% among films, against a bar of 2% and 22% for predicting no change", "least_change_taken_as_resolved": "4%"}, "mean coordination number": {"bar": "missed, with an error in a change of 13% (15% among films), against a bar of 10% and 69% for predicting no change", "least_change_taken_as_resolved": "17%"}}}, "caution": "Some of these results are doubtful; see the notes after them.", "atoms_in_the_cell": {"Al": 8, "B": 16, "N": 12, "O": 50, "Si": 16}, "density_g_per_cm3": 2.144, "youngs_modulus_gpa": 60.389, "mean_coordination": 3.525, "mean_bond_length_angstrom": 1.582, "formation_energy_ev_per_atom": -2.401, "bulk_modulus_gpa": 34.746, "shear_modulus_gpa": 24.947, "failures": [], "structure_from_the_learned_potential": {"cubic_cell_side_angstrom": 11.183, "positions_angstrom": {"Al": [[2.042, 2.573, 8.81], [9.688, 7.132, 0.288], [8.222, 8.629, 4.665], [11.034, 4.87, 1.966], [4.542, 10.838, 6.78], [2.702, 7.728, 2.97], [11.124, 5.083, 9.87], [10.597, 7.464, 3.334]], "B": [[1.834, 4.24, 10.938], [7.989, 0.97, 2.812], [9.199, 4.402, 7.89], [1.111, 7.629, 6.862], [6.937, 8.3, 0.118], [8.537, 3.163, 1.832], [1.984, 0.233, 10.455], [6.13, 3.602, 0.755], [5.473, 8.522, 7.796], [2.844, 5.925, 6.939], [8.595, 2.358, 8.701], [6.698, 4.902, 2.11], [6.646, 1.949, 10.141], [2.071, 3.913, 3.584], [8.587, 9.494, 6.714], [6.821, 6.765, 3.672]], "N": [[6.529, 7.921, 4.198], [5.156, 10.351, 4.992], [8.381, 3.276, 7.575], [3.157, 4.124, 0.238], [7.333, 5.612, 3.152], [3.517, 6.475, 1.855], [5.942, 3.762, 5.962], [5.448, 4.556, 1.582], [5.689, 2.771, 10.936], [9.86, 6.076, 4.414], [5.448, 9.899, 8.185], [9.516, 3.945, 2.468]], "O": [[9.504, 1.343, 8.725], [5.715, 7.467, 8.678], [7.484, 3.984, 1.221], [0.269, 4.695, 6.162], [3.445, 6.279, 8.088], [2.105, 10.28, 9.683], [9.369, 8.663, 3.431], [2.87, 4.635, 6.513], [1.063, 7.89, 3.289], [2.869, 10.527, 7.094], [6.398, 0.699, 9.714], [10.41, 6.541, 1.75], [1.338, 8.545, 7.827], [8.164, 1.863, 1.758], [8.226, 10.284, 5.504], [9.022, 0.879, 3.692], [6.828, 0.289, 2.992], [10.63, 6.682, 10.163], [6.939, 9.371, 10.461], [5.803, 7.829, 0.788], [1.391, 2.573, 7.233], [1.519, 4.22, 9.561], [10.002, 0.883, 6.157], [7.466, 1.578, 5.749], [8.467, 3.806, 4.923], [4.648, 1.39, 6.769], [3.74, 2.826, 9.033], [0.601, 4.528, 0.382], [11.015, 7.36, 6.462], [5.002, 1.755, 4.173], [8.373, 8.228, 6.403], [3.771, 7.264, 10.423], [3.318, 3.932, 3.017], [9.118, 10.145, 7.758], [1.867, 3.113, 4.675], [0.404, 11.012, 7.927], [9.237, 5.52, 7.096], [4.347, 11.093, 2.391], [3.376, 8.892, 1.424], [1.113, 4.711, 3.078], [9.937, 4.237, 9.024], [2.085, 6.85, 6.287], [2.385, 0.119, 0.61], [1.549, 1.416, 9.991], [8.102, 7.658, 0.383], [3.819, 8.068, 4.21], [7.812, 2.557, 9.826], [4.672, 10.41, 10.944], [5.099, 5.069, 9.746], [5.147, 8.152, 6.502]], "Si": [[1.729, 10.093, 8.099], [5.304, 0.227, 3.671], [5.824, 10.364, 9.786], [10.396, 5.917, 6.027], [4.542, 6.493, 9.208], [8.893, 4.858, 3.804], [4.191, 7.575, 0.758], [3.742, 4.822, 1.734], [5.077, 8.657, 4.957], [4.368, 3.67, 10.197], [7.501, 3.232, 6.113], [1.557, 3.721, 6.145], [3.706, 10.496, 1.042], [10.106, 0.281, 7.672], [5.166, 2.372, 5.664], [8.702, 0.665, 5.255]]}}, "structure_relaxed_by_dft": {"cubic_cell_side_angstrom": 11.185, "positions_angstrom": {"Al": [[2.054, 2.58, 8.813], [9.7, 7.143, 0.27], [8.201, 8.657, 4.652], [11.038, 4.88, 1.974], [4.543, 10.84, 6.782], [2.7, 7.733, 2.961], [11.139, 5.069, 9.881], [10.589, 7.471, 3.328]], "B": [[1.839, 4.224, 10.96], [7.97, 0.989, 2.824], [9.198, 4.416, 7.899], [1.134, 7.635, 6.856], [6.937, 8.289, 0.103], [8.535, 3.186, 1.824], [1.997, 0.232, 10.463], [6.146, 3.617, 0.743], [5.456, 8.515, 7.794], [2.85, 5.919, 6.927], [8.593, 2.371, 8.708], [6.709, 4.928, 2.079], [6.64, 1.95, 10.148], [2.069, 3.909, 3.593], [8.59, 9.493, 6.716], [6.805, 6.767, 3.664]], "N": [[6.523, 7.936, 4.177], [5.164, 10.347, 5.009], [8.374, 3.294, 7.585], [3.158, 4.099, 0.261], [7.332, 5.62, 3.135], [3.523, 6.468, 1.865], [5.941, 3.762, 5.936], [5.457, 4.56, 1.577], [5.688, 2.759, 10.954], [9.864, 6.084, 4.414], [5.449, 9.893, 8.182], [9.517, 3.955, 2.47]], "O": [[9.509, 1.355, 8.721], [5.688, 7.459, 8.682], [7.506, 4.023, 1.178], [0.273, 4.708, 6.178], [3.412, 6.242, 8.108], [2.104, 10.272, 9.694], [9.36, 8.666, 3.428], [2.867, 4.633, 6.479], [1.058, 7.876, 3.288], [2.872, 10.529, 7.099], [6.387, 0.705, 9.701], [10.397, 6.547, 1.744], [1.359, 8.539, 7.837], [8.104, 1.899, 1.779], [8.25, 10.295, 5.494], [9.021, 0.902, 3.691], [6.827, 0.279, 3.01], [10.67, 6.679, 10.168], [6.94, 9.378, 10.467], [5.795, 7.82, 0.768], [1.388, 2.574, 7.244], [1.53, 4.208, 9.573], [10.029, 0.877, 6.156], [7.488, 1.578, 5.771], [8.472, 3.819, 4.938], [4.642, 1.393, 6.763], [3.752, 2.827, 9.035], [0.599, 4.517, 0.391], [11.037, 7.365, 6.459], [4.987, 1.748, 4.169], [8.359, 8.23, 6.389], [3.743, 7.255, 10.425], [3.331, 3.935, 3.05], [9.127, 10.149, 7.755], [1.834, 3.1, 4.675], [0.407, 11.001, 7.944], [9.246, 5.538, 7.108], [4.36, 11.069, 2.393], [3.371, 8.883, 1.422], [1.128, 4.717, 3.07], [9.944, 4.239, 9.033], [2.115, 6.865, 6.27], [2.393, 0.115, 0.618], [1.571, 1.418, 9.992], [8.101, 7.632, 0.353], [3.819, 8.083, 4.194], [7.814, 2.557, 9.838], [4.668, 10.405, 10.939], [5.091, 5.072, 9.768], [5.13, 8.138, 6.502]], "Si": [[1.737, 10.088, 8.108], [5.302, 0.217, 3.681], [5.827, 10.368, 9.781], [10.395, 5.927, 6.028], [4.52, 6.484, 9.212], [8.89, 4.864, 3.808], [4.184, 7.56, 0.756], [3.751, 4.812, 1.753], [5.076, 8.652, 4.959], [4.376, 3.659, 10.214], [7.498, 3.24, 6.123], [1.546, 3.715, 6.146], [3.713, 10.484, 1.044], [10.116, 0.287, 7.679], [5.162, 2.377, 5.657], [8.721, 0.677, 5.257]]}}, "notes_on_the_results": {"known_limit": "Over the 6 cells of amorphous Si₄₀B₃₉Al₂₁ oxynitride with 19% N, 8 of the 92 B atoms have only two neighbours. The learned potential's fast quench often leaves such atoms, so boron's coordination here, and the properties that depend on it, needn't be a real glass's."}, "run_times": ["melt and quench on the learned potential PET-MAD-S 1.6 (with VASP's single points, to correct its pressure), 6 runs (97 to 102 atoms): 5,356 to 5,722 s each on 4 vCPUs (AMD EPYC).", "r²SCAN+rVV10 relaxation in VASP, 6 runs (97 to 102 atoms): 236 to 375 s each on 16 vCPUs (AMD EPYC, Intel Xeon).", "r²SCAN response to a field in VASP, 4 runs (97 to 102 atoms): 510 to 1,315 s each on 16 vCPUs (AMD EPYC, Intel Xeon).", "r²SCAN+rVV10 force constants in VASP, 4 runs (97 to 102 atoms): 432 to 638 s each on 16 vCPUs (AMD EPYC, Intel Xeon).", "r²SCAN+rVV10 elastic constants in VASP, 5 runs (97 to 102 atoms): 556 to 844 s each on 16 vCPUs (AMD EPYC, Intel Xeon).", "HSE06 levels in VASP, 4 runs (97 to 102 atoms): 74 to 162 s each on 16 vCPUs (AMD EPYC, Intel Xeon).", "r²SCAN optical spectrum in VASP, 4 runs (97 to 102 atoms): 432 to 565 s each on 16 vCPUs (AMD EPYC).", "r²SCAN+rVV10 elastic constants in VASP, with no result: 592 s on 16 vCPUs (AMD EPYC)."]}